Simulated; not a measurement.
{"formula": "Ti3Se2S4", "space_group": "P3m1", "property": "electric field gradients and quadrupole couplings", "method": {"name": "r²SCAN+rVV10", "program": "dft", "known_error": "In our tests on 74 crystals, 83 quadrupole couplings of various elements lay typically 10% from the measured ones, and within 25% four times in five, though small ones can be far off."}, "notes": ["The gradients are for atoms at rest. Vzz is the tensor's principal value of largest size. A coupling is the size of eQVzz/h, for the isotope's tabulated quadrupole moment Q (Stone, IAEA, INDC(NDS)-0833, 2021). A site's number counts its element's sites in the structure's order."], "structure": {"cell": {"a": 3.452, "c": 17.617}, "sites": [["Ti", "1a", 0, 0, 0], ["Ti", "1a", 0, 0, 0.3212], ["Ti", "1a", 0, 0, 0.6595], ["Se", "1b", "1/3", "2/3", 0.412], ["Se", "1b", "1/3", "2/3", 0.7502], ["S", "1b", "1/3", "2/3", 0.079], ["S", "1c", "2/3", "1/3", 0.2451], ["S", "1c", "2/3", "1/3", 0.5831], ["S", "1c", "2/3", "1/3", 0.9211]], "relaxed_in": "r²SCAN+rVV10", "starting_structure": "a calculated one from the Materials Project"}, "values": {"sites": {"Ti1": {"Vzz_1e21_V_per_m2": -1.5, "asymmetry": 0.0, "Vzz_axis": "along c", "isotope": "49Ti", "quadrupole_coupling_size_MHz": 8.98, "highest_NQR_line_MHz": 1.93}, "Ti2": {"Vzz_1e21_V_per_m2": -1.92, "asymmetry": 0.0, "Vzz_axis": "along c", "isotope": "49Ti", "quadrupole_coupling_size_MHz": 11.5, "highest_NQR_line_MHz": 2.46}, "Ti3": {"Vzz_1e21_V_per_m2": -1.95, "asymmetry": 0.0, "Vzz_axis": "along c", "isotope": "49Ti", "quadrupole_coupling_size_MHz": 11.6, "highest_NQR_line_MHz": 2.49}, "Se1": {"Vzz_1e21_V_per_m2": -6.56, "asymmetry": 0.0}, "Se2": {"Vzz_1e21_V_per_m2": -6.52, "asymmetry": 0.0}, "S1": {"Vzz_1e21_V_per_m2": -1.37, "asymmetry": 0.0, "isotope": "33S", "quadrupole_coupling_size_MHz": 2.29, "highest_NQR_line_MHz": 1.15}, "S2": {"Vzz_1e21_V_per_m2": -0.2, "asymmetry": 0.0, "isotope": "33S", "quadrupole_coupling_size_MHz": 0.338, "highest_NQR_line_MHz": 0.169}, "S3": {"Vzz_1e21_V_per_m2": -0.22, "asymmetry": 0.0, "isotope": "33S", "quadrupole_coupling_size_MHz": 0.361, "highest_NQR_line_MHz": 0.18}, "S4": {"Vzz_1e21_V_per_m2": -1.25, "asymmetry": 0.0, "isotope": "33S", "quadrupole_coupling_size_MHz": 2.09, "highest_NQR_line_MHz": 1.05}}}, "ground_state": {"method": "r²SCAN+rVV10", "program": "dft", "energy_above_hull_meV_per_atom": 2, "magnetic_order": "none"}, "notes_on_the_results": {"notes": ["At Se1, Se2, S1, S2, S3 and S4, a coarser mesh of k-points may change the gradient by up to a quarter, or by 0.04 × 10²¹ V/m² where it is small."]}, "run_times": {"this_property": ["r²SCAN+rVV10 single point with electric field gradients, 2 runs (9 atoms): 21 s (2,304 k-points) and 21 s (972 k-points) on 16 vCPUs (AMD EPYC)."]}}